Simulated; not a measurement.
{"formula": "C6H14N4S2", "space_group": "P-1", "property": "spin–orbit splittings at the band edges", "method": {"name": "r²SCAN with spin–orbit coupling", "program": "dft", "known_error": "In our tests on 11 semiconductors with no atom heavier than tellurium, r²SCAN's split-off energies were typically 5% under the measured ones (in Carrier and Wei, arXiv:cond-mat/0403409), while its gaps are usually too narrow, and its spin splittings have had only one test against measurement (Sakano et al., arXiv:1205.3005)."}, "notes": ["The bands, and so the gap, were made self-consistent with spin–orbit coupling, with no atom moved.", "The crystal has an inversion, which with time reversal keeps every level twofold, so no band's spins are split.", "Coordinates of k are in the reciprocal axes of the conventional cell.", "The remaining notes are on the crystal's structure and ground state.", "In a crystal of molecules, the gap in r²SCAN+rVV10 was typically 35 to 45% narrower than by G₀W₀ in our tests."], "values": {"r²SCAN_gap_without_the_coupling_eV": 4.75, "r²SCAN_gap_with_the_coupling_eV": 4.74, "valence_top_at": "near k = (0.42, 0.33, 0.25)", "conduction_bottom_at": "Γ", "valence_spin_splitting_meV": 0, "valence_spin_splitting_coefficient_α_eV_Å": 0, "conduction_spin_splitting_meV": 0, "conduction_spin_splitting_coefficient_α_eV_Å": 0}, "structure": {"cell": {"a": 6.645, "b": 9.054, "c": 9.548, "alpha": 68.32, "beta": 81.65, "gamma": 76.28}, "sites": [["C", "2i", 0.1298, 0.2677, 0.3268], ["C", "2i", 0.1684, 0.2651, 0.1676], ["C", "2i", 0.2071, 0.6731, 0.2203], ["C", "2i", 0.2187, 0.1008, 0.0044], ["C", "2i", 0.2256, 0.5555, 0.697], ["C", "2i", 0.3342, 0.0401, 0.6673], ["H", "2i", 0.0107, 0.0806, 0.1969], ["H", "2i", 0.0596, 0.3581, 0.0896], ["H", "2i", 0.0976, 0.7206, 0.5024], ["H", "2i", 0.1044, 0.187, 0.9277], ["H", "2i", 0.1547, 0.8061, 0.6202], ["H", "2i", 0.1595, 0.4575, 0.6943], ["H", "2i", 0.1877, 0.3685, 0.3316], ["H", "2i", 0.2131, 0.1558, 0.4057], ["H", "2i", 0.2268, 0.9783, 0.0069], ["H", "2i", 0.2395, 0.5456, 0.8124], ["H", "2i", 0.2618, 0.0148, 0.2323], ["H", "2i", 0.3244, 0.2866, 0.1258], ["H", "2i", 0.3699, 0.1342, 0.969], ["H", "2i", 0.3791, 0.5515, 0.6385], ["N", "2i", 0.0922, 0.7129, 0.6157], ["N", "2i", 0.1255, 0.6946, 0.3311], ["N", "2i", 0.1585, 0.1061, 0.1586], ["N", "2i", 0.2219, 0.9507, 0.6853], ["S", "2i", 0.3136, 0.6432, 0.0656], ["S", "2i", 0.4857, 0.1658, 0.6419]], "relaxed_in": "r²SCAN+rVV10", "starting_structure": "a measured one from the Crystallography Open Database"}, "ground_state": {"method": "r²SCAN+rVV10", "program": "dft", "energy_above_hull_meV_per_atom": 154, "magnetic_order": "none"}, "notes_on_the_results": {"notes": ["Without the coupling, neither edge is a threefold level that lies clear of the other bands, so no split-off energy is given."]}, "run_times": {"this_property": ["r²SCAN single point, 2 runs (52 atoms): 6 s (24 k-points) and 16 s (80 k-points) on 16 vCPUs.", "r²SCAN single point with band energies, 3 runs (52 atoms, 24 k-points): from 7 s (bands at 15 k-points) to 20 s (bands at 68 k-points) on 16 vCPUs (AMD EPYC), summing to 41 s.", "r²SCAN+SOC single point with band energies (52 atoms, 24 k-points, with a search for the band edges over many further k-points): 25 s on 16 vCPUs (AMD EPYC).", "Together these used 23 vCPU-minutes."]}}